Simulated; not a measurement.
{"formula": "Sr2NiIrO6", "space_group": "P2_1/c", "property": "vacancy", "of": {"defect": "Ni vacancy", "charge": 0}, "method": {"name": "r²SCAN+U (U = 2.4 eV on Ni) supercell, relaxed in a fixed cell", "program": "dft", "known_error": ""}, "notes": ["It is in an antiferromagnetic supercell of 120 atoms that repeats every 9.7 Å.", "With a U, the energy of elemental Ni has a shift that is fitted to measured formation enthalpies.", "In the compound the chemical potential of Ni is at most its element's, and wherever it is lower, the vacancy costs less by as much.", "Only the neutral defect was calculated, though in a crystal with a gap a charged one may cost less.", "The values leave out spin–orbit coupling.", "The remaining notes are on the crystal's structure and ground state.", "With spin–orbit coupling a gap in r²SCAN+U is usually too narrow, so it needn't be nearer the real one than the gap without.", "The magnetic orders were compared without spin–orbit coupling, which is strong on Ir, and can change which is lowest.", "r²SCAN+U can choose the wrong magnetic order, or give one to a crystal that really has none."], "caution": "Some of these results are doubtful; see the notes after them.", "structure": {"cell": {"a": 5.58, "b": 5.548, "c": 9.641, "beta": 125.27}, "sites": [["Sr", "4e", 0.2525, 0.019, 0.7497], ["Ni", "2a", 0, 0, 0], ["Ir", "2d", 0.5, 0, 0.5], ["O", "4e", 0.2084, 0.0036, 0.2575], ["O", "4e", 0.2591, 0.7177, 0.0263], ["O", "4e", 0.3098, 0.2307, 0.0257]], "relaxed_in": "r²SCAN+U (U = 2.4 eV on Ni)", "starting_structure": "a calculated one from the Alexandria database"}, "values": {"formation_energy_with_its_atom_put_in_its_element_eV": 3.87, "element_as": "Ni's fitted energy", "change_of_net_moment_muB": null}, "ground_state": {"method": "r²SCAN+U", "program": "dft", "energy_above_hull_meV_per_atom": 0, "magnetic_order": "antiferromagnetic"}, "notes_on_the_results": {"notes": ["Relaxing moves the nearest atoms: 6 O by 0.08 Å outwards.", "It has a net moment of 2.64 μB. This cell's electrons don't divide between the spins in whole numbers, as a lone defect's would, so its moment is unsure. The crystal's gap in r²SCAN+U is 0.87 eV, and the vacancy leaves 2.0 empty states about 0.1 eV above the valence band.", "If Ni's charge in the crystal is +2, as was assumed, its vacancy leaves two holes. A U can hold them on single atoms, so relaxations were started with them on chosen atoms, and with none chosen. In the lowest, no single atom with a U takes up much of them. Every start ended in that state. No start put a lone hole on a single anion. Other placements may be lower.", "A learned potential (PET-OMat) gave DFT its first guess, and found no other low minimum by pushing the atoms around this vacancy. Two further starting structures for DFT had a new bond between two of the vacancy's anions. Those gave no clearly lower form.", "The remaining notes are on the crystal's structure and ground state.", "In its magnetic order, a distortion shifts atoms by up to 0.02 Å, which is averaged out in the structure that is given.", "The ground state's band edges weren't searched for again with spin–orbit coupling, so its gap with that may be too wide.", "The crystal has moments on Ir, which has no U, and in our tests on such compounds the gap in r²SCAN+U was typically a third of HSE06's."]}, "run_times": {"this_property": ["The learned potential PET-OMat, relaxations of a supercell with a vacancy (119 atoms, 1 defect position): 2.6 min on 16 vCPUs (AMD EPYC).", "r²SCAN+U relaxation in a fixed cell, 12 runs (8 k-points, spin-polarised): from 2.5 min (120 atoms, 5 steps) to 6.2 min (119 atoms, 10 steps) on 16 vCPUs, summing to 61 min.", "r²SCAN+U single point, 3 runs (spin-polarised): from 18 s (40 atoms, 24 k-points) to 8.6 min (119 atoms, 36 k-points) on 16 vCPUs, summing to 11 min.", "Together these used 20 vCPU-hours.", "Its runs, timed or not, include those on the perfect crystal, but not any shared ones behind its element's energy."]}}